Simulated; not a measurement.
{"formula": "Y2O3", "space_group": "R-3c", "property": "electric field gradients and quadrupole couplings", "method": {"name": "r²SCAN", "program": "dft", "known_error": "In our tests on 74 crystals, 83 quadrupole couplings of various elements lay typically 10% from the measured ones, and within 25% four times in five, though small ones can be far off."}, "notes": ["The gradients are for atoms at rest. Vzz is the tensor's principal value of largest size. A coupling is the size of eQVzz/h, for the isotope's tabulated quadrupole moment Q (Stone, IAEA, INDC(NDS)-0833, 2021).", "The remaining notes are on the crystal's structure and ground state.", "The gap in r²SCAN is typically 20 to 30% too narrow, by our tests."], "caution": "The crystal's structure or ground state is in some doubt; see the notes after the results.", "structure": {"cell": {"a": 5.784, "c": 15.079}, "sites": [["Y", "12c", 0, 0, 0.1417], ["O", "18e", 0.2926, 0, 0.25]], "relaxed_in": "r²SCAN", "starting_structure": "a calculated one from the Open Quantum Materials Database"}, "values": {"sites": {"Y": {"Vzz_1e21_V_per_m2": 5.33, "asymmetry": 0.0}, "O": {"Vzz_1e21_V_per_m2": -0.79, "asymmetry": 0.3, "Vzz_axis": "at 38° to its shortest bond (to Y)", "isotope": "17O", "quadrupole_coupling_size_MHz": 0.491, "highest_NQR_line_MHz": 0.145}}}, "ground_state": {"method": "r²SCAN", "program": "dft", "energy_above_hull_meV_per_atom": 50, "magnetic_order": "none"}, "notes_on_the_results": {"notes": ["By Löwdin's projections, O's p orbital along the axis of Vzz holds 1.69 electrons, and the two across it 1.67 each on average. These counts move charge from anions to cations, so they compare only between sites with like neighbours, and to about 0.03 electron. In our tests an imbalance of under 0.2 electron followed the gradient poorly.", "The remaining notes are on the crystal's structure and ground state.", "The crystal lies 50 meV per atom above another structure of this formula, a measured one (COD 1513300) in space group Ia-3."]}, "run_times": {"this_property": ["r²SCAN single point with electric field gradients (10 atoms, 320 k-points): 6 s on 4 vCPUs (AMD EPYC).", "r²SCAN single point (10 atoms, 320 k-points): 7 s on 4 vCPUs (AMD EPYC).", "Together these used 52 vCPU-seconds."]}}